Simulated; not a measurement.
{"formula": "CrVS3", "space_group": "P2_1/m", "property": "lattice thermal conductivity", "of": {"temperature_K": 600}, "method": {"name": "the phonons' Boltzmann equation with three-phonon, four-phonon and isotope scattering but none by spins, and wave-like tunnelling between branches, on forces from r²SCAN", "program": "The DFT code, phono3py 4.13 and FourPhonon 1.3, with our own scripts for the force constants", "known_error": "In our test of r²SCAN near 300 K on 44 crystals that are bonded in three dimensions, it lay typically 13% above single crystals' measured values and 50% above polycrystals', and one in ten was off by a factor of 2. None of those was a metal or a magnet, or held hydrogen."}, "notes": ["The crystal is taken as perfectly ordered, and any mixing of its elements on one kind of site, as in a solid solution, would usually lower the conductivity, and greatly if their masses differ widely.", "The conductivity is a mean over directions, for the perfect lattice as it is at 0 K, whether or not that survives to this temperature.", "The force constants were fitted to the forces in 70 randomly displaced supercells, with Born charges found by perturbation theory with PBEsol+U, on the crystal as relaxed in that, with a U of 2.8 eV on Cr and 2.4 eV on V.", "The forces are those of the antiferromagnetic state that was calculated, at 0 K. Heat that the spins carry is left out, and so is their scattering of phonons. That scattering would lower the lattice's part, above all where the spins are disordered. In our test at 300 K, MnF₂, MnO and MnTe, and NiO and Fe₂O₃ with a U, came out at 0.7 to 1.4 times their measured conductivities, but Cr₂O₃ at 3.4 times.", "The strongest bonds set the cubic forces' share, which says little of a loosely held atom.", "The carriers' medians are weighted by the heat that each mode carries, and that of the free path needn't be the product of the other two. These medians follow whichever modes still carry the heat, so more scattering can raise them.", "The carriers' speed along a direction is only its part that way, and the figures that name no direction are of the mean.", "Branches are counted from the lowest at each wavevector.", "The phonons' mesh has 945 wavevectors, and a listed mode's share of the heat is that of all its equivalent wavevectors together. The modes nearest Γ also stand for the longer waves that the mesh misses, so their shares, and those of the lowest frequencies, depend on the mesh.", "Tunnelling between branches is in the conductivity, and is left out of the shares of the heat and of the medians.", "An element's sites are numbered in the order in which the structure lists them.", "The heat capacity and the diffusivity too are the vibrations' alone.", "Wavevectors q are in the reciprocal axes of the conventional cell.", "The remaining notes are on the crystal's structure and ground state.", "r²SCAN can choose the wrong magnetic order, or give one to a crystal that really has none."], "caution": "The crystal's structure or ground state is in some doubt; see the notes after the results.", "values": {"conductivity_W_per_m_K": 5.2, "conductivity_by_axis_W_per_m_K": {"a": 4.0, "b": 7.9, "c": 3.5}, "principal_conductivities_W_per_m_K": [3.3, 4.4, 7.9], "isotopically_pure_conductivity_W_per_m_K": 5.2, "conductivity_in_100_nm_grains_W_per_m_K": 3.8, "conductivity_by_axis_within_one_100_nm_grain_W_per_m_K": {"a": 2.6, "b": 6.2, "c": 2.4}, "frequency_below_which_heat_is_carried_in_100_nm_grains_cm-1": {"50%": 86, "90%": 194}, "percent_of_heat_by_the_lowest_three_branches_in_100_nm_grains": 69, "lattice_thermal_diffusivity_mm2_per_s": 2.3, "isochoric_heat_capacity_MJ_per_m3_K": 2.3, "heat_carriers": {"median_free_path_nm": 28, "median_speed_km_per_s": 3.2, "median_lifetime_ps": 8.1, "percent_of_heat_capacity_that_carries_half_the_heat": 1.3}, "heat_carriers_along_the_best_direction": {"median_speed_km_per_s": 2.5, "median_lifetime_ps": 5.9, "percent_of_heat_capacity_that_carries_half_the_heat": 1.4}, "heat_carriers_along_the_worst_direction": {"median_speed_km_per_s": 2.2, "median_lifetime_ps": 12, "percent_of_heat_capacity_that_carries_half_the_heat": 0.34}, "frequency_below_which_heat_is_carried_cm-1": {"50%": 73, "90%": 177}, "percent_of_heat_by_frequency_cm-1": {"0 to 25": 6, "25 to 50": 22, "50 to 75": 24, "75 to 100": 18, "100 to 125": 11, "125 to 150": 5, "150 to 175": 4, "175 to 200": 4, "200 to 225": 3, "over 225": 3}, "percent_of_heat_by_branch": {"1": 27, "2": 24, "3": 26, "4": 5, "5": 3, "6": 2, "7 to 30": 13}, "modes_that_carry_the_most_heat": [{"branch": 3, "at": "q = (0, 1/15, 0)", "equivalent_wavevectors": 2, "frequency_cm-1": 42, "speed_km_per_s": 6.5, "lifetime_ps": 29, "percent_of_heat": 2.5}, {"branch": 3, "at": "q = (1/9, 0, 0)", "equivalent_wavevectors": 2, "frequency_cm-1": 34, "speed_km_per_s": 5.3, "lifetime_ps": 42, "percent_of_heat": 2.2}, {"branch": 1, "at": "q = (1/9, 0, −1/7)", "equivalent_wavevectors": 2, "frequency_cm-1": 21, "speed_km_per_s": 3.0, "lifetime_ps": 110, "percent_of_heat": 1.8}, {"branch": 3, "at": "q = (1/9, 1/15, 0)", "equivalent_wavevectors": 4, "frequency_cm-1": 56, "speed_km_per_s": 6.2, "lifetime_ps": 14, "percent_of_heat": 1.7}, {"branch": 3, "at": "q = (0, 0, 1/7)", "equivalent_wavevectors": 2, "frequency_cm-1": 33, "speed_km_per_s": 5.8, "lifetime_ps": 27, "percent_of_heat": 1.6}, {"branch": 2, "at": "q = (0, 1/15, 1/7)", "equivalent_wavevectors": 4, "frequency_cm-1": 32, "speed_km_per_s": 3.7, "lifetime_ps": 31, "percent_of_heat": 1.4}, {"branch": 3, "at": "q = (1/9, 1/15, −1/7)", "equivalent_wavevectors": 4, "frequency_cm-1": 54, "speed_km_per_s": 5.5, "lifetime_ps": 15, "percent_of_heat": 1.4}, {"branch": 1, "at": "q = (0, 1/15, 1/7)", "equivalent_wavevectors": 4, "frequency_cm-1": 27, "speed_km_per_s": 3.3, "lifetime_ps": 40, "percent_of_heat": 1.4}], "heat_capacity_weighted_anharmonic_linewidth_percent_of_frequency": 1.9, "cubic_forces_at_classical_thermal_displacements_percent_of_harmonic": 23, "four_phonon_percent_of_heat_carrying_phonons_scattering": 6, "tunnelling_percent_of_conductivity": 4}, "structure": {"cell": {"a": 6.064, "b": 3.474, "c": 8.559, "beta": 104.83}, "sites": [["Cr", "2e", 0.2362, 0.25, 0.4884], ["V", "2e", 0.3805, 0.25, 0.8586], ["S", "2e", 0.5352, 0.25, 0.3413], ["S", "2e", 0.7523, 0.25, 1.0028], ["S", "2e", 0.9859, 0.25, 0.6616]], "relaxed_in": "r²SCAN", "starting_structure": "a calculated one from the Alexandria database"}, "ground_state": {"method": "r²SCAN", "program": "dft", "energy_above_hull_meV_per_atom": 11, "magnetic_order": "antiferromagnetic"}, "notes_on_the_results": {"notes": ["The direction of the lowest principal value lies 25° from c.", "The conductivity would be 7% higher without four-phonon scattering, and 2% lower in the relaxation-time approximation.", "Our own correction for the longest sound waves, which phono3py's mesh samples poorly, gives 10% of the conductivity.", "The grains' walls are taken to scatter every phonon. The conductivity in grains includes 0.20 W/(m K) of tunnelling, which was calculated again with the walls' scattering added to the modes' widths. The values by axis within one grain include tunnelling.", "Tunnelling isn't calculated again for the mean values without four-phonon scattering and with one isotope of each element, but is held at 0.20 W/(m K).", "By the fitted force constants, the lowest optical mode at Γ is 111 cm⁻¹, moving the atoms mostly along b, with 36% of its kinetic energy on V, 35% on S (19% on S2 and 13% on S3) and 29% on Cr; and the lowest mode of the waves that double the cell, at q = (0, 0, 1/2), is 53 cm⁻¹, moving the atoms mostly along a, with 51% of its kinetic energy on S (23% on S3 and 21% on S1) and 40% on Cr. A mode can be low because its atoms are heavy, so these shares needn't show which atom is held most loosely.", "A separate calculation of its harmonic spectrum, by frozen waves, found no imaginary mode at its own wavevectors.", "The remaining notes are on the crystal's structure and ground state.", "Without a U, the gap in r²SCAN of a compound with moments on an open d shell can be several times too narrow."]}, "run_times": {"this_property": ["Drawing of randomly displaced supercells: 2 s on 4 vCPUs (AMD EPYC).", "r²SCAN single point, 74 runs (spin-polarised): from 58 s (60 atoms, 18 k-points) to 4.6 min (100 atoms, 12 k-points) on 16 vCPUs, summing to 2.6 h.", "PBEsol+U single point, 4 runs (20 atoms, spin-polarised): from 10 s (18 k-points, light settings) to 17 s (32 k-points) on 4 vCPUs (AMD EPYC), summing to 48 s.", "PBEsol+U single point, 2 runs (20 atoms, spin-polarised): 12 s (128 k-points) and 14 s (108 k-points) on 16 vCPUs (AMD EPYC).", "PBEsol+U search for the lowest filling of the orbitals, 2 runs (20 atoms, 15 k-points, spin-polarised, light settings): 6 to 8 s each on 4 vCPUs (AMD EPYC).", "PBEsol+U relaxation (20 atoms, 60 k-points, spin-polarised, 6 steps): 17 s on 16 vCPUs (AMD EPYC).", "PBEsol+U single point with band energies, 2 runs (20 atoms, 108 k-points, spin-polarised): 19 s (bands at 29 k-points) and 29 s (bands at 119 k-points) on 16 vCPUs (AMD EPYC).", "PBEsol+U DFPT permittivity and Born charges with their ground state (20 atoms, 108 k-points, further k-points of its own for the field's response, spin-polarised): 2.3 min on 16 vCPUs (AMD EPYC).", "phono3py and FourPhonon, phonon Boltzmann transport with three-phonon scattering and randomly sampled four-phonon processes, after a fit of force constants to given forces (10 atoms, 945 three-phonon q-points): 5.6 min on 16 vCPUs (AMD EPYC).", "Together these used 44 vCPU-hours."]}}